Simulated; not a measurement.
{"formula": "Ni5IrZn6", "space_group": "Cmmm", "property": "relaxed structure and formation energy", "method": {"name": "r²SCAN", "program": "dft", "known_error": "On alloys and other crystals with few anions or none in our tests, it missed measured formation enthalpies by 0.05 eV per atom and volumes by 1.5% on average. Its competing phases and elements may have used any of our builds. Put on one zero, their energies agreed within 0.13 meV per atom in nine of ten, but about one magnetic run in fifty ended in another state."}, "notes": ["A learned potential took the relaxation's first steps, and DFT finished it. No distortion of lower symmetry was looked for, except any that an order of spins or orbitals brings, so the crystal may be unstable against one.", "The values with spin–orbit coupling rest on a further run, with no atom moved. All the others leave it out.", "The hull is built from a list of measured and predicted phases of these elements, in the same method. Most of those were relaxed by a learned potential and then loosely by DFT, which in a few left the potential's cell as it was.", "In our tests the cohesive energies of 22 transition metals missed by 0.4 eV per atom on average, and a compound carries its elements' errors in proportion.", "The states at the Fermi level are averaged over about 0.1 eV.", "A label such as Ni1 counts that element's sites, in the structure's order.", "The formation energy is relative to ferromagnetic fcc Ni, fcc Ir and hcp Zn.", "Our list of phases has no other structure of this formula, so none was compared."], "values": {"formation_energy_eV_per_atom": -0.251, "energy_above_hull_meV_per_atom": 3, "cohesive_energy_eV_per_atom": 3.52, "band_gap_eV": 0.0, "states_at_fermi_level_per_eV_per_atom": 0.42, "unenhanced_sommerfeld_coefficient_mJ_per_K2_per_mol_of_atoms": 0.98, "density_g_per_cm3": 10.17, "volume_Å3_per_atom": 11.94, "magnetic_order": "none", "formation_energy_with_spin_orbit_eV_per_atom": -0.249, "band_gap_with_spin_orbit_eV": 0.0, "states_at_fermi_level_with_spin_orbit_per_eV_per_atom": 0.42, "dimensions_of_bonding": 3, "is_polar": false, "nearest_neighbours_Å": {"Ni–Zn": 2.43, "Ir–Zn": 2.54}, "neighbours": {"Ni1": "8 Zn (4 at 2.45 and 4 at 2.52 Å), 2 Ir at 2.88 Å and 4 Ni at 2.89 Å", "Ni2": "8 Zn (2 at 2.43, 2 at 2.47 and 4 at 2.48 Å) and 6 Ni (2 at 2.86, 2 at 2.88 and 2 at 2.89 Å)", "Ni3": "8 Zn (2 at 2.48, 4 at 2.51 and 2 at 2.52 Å), 2 Ir at 2.87 Å and 4 Ni (2 at 2.88 and 2 at 2.90 Å)", "Ir": "8 Zn at 2.54 Å and 6 Ni (4 at 2.87 and 2 at 2.88 Å)", "Zn1": "6 Ni (2 at 2.45, 2 at 2.47 and 2 at 2.52 Å), 2 Ir at 2.54 Å and 5 Zn (1 at 2.74 and 4 at 2.91 Å)", "Zn2": "7 Ni at 2.43 to 2.52 Å, 1 Ir at 2.54 Å and 6 Zn at 2.82 to 2.92 Å"}, "lowest_mixture_of_other_formulas": [{"formula": "NiZn", "space_group": "P4/mmm", "share_of_atoms": 0.667, "formation_energy_eV_per_atom": -0.254, "structure_is_from": "the Materials Project"}, {"formula": "NiIrZn2", "space_group": "P4/mmm", "share_of_atoms": 0.333, "formation_energy_eV_per_atom": -0.256, "structure_is_from": "Alexandria"}], "energy_above_that_mixture_meV_per_atom": 3}, "structure": {"cell": {"a": 4.072, "b": 12.213, "c": 5.762}, "sites": [["Ni", "2a", 0, 0, 0], ["Ni", "4i", 0, 0.332, 0], ["Ni", "4j", 0, 0.3345, 0.5], ["Ir", "2d", 0, 0, 0.5], ["Zn", "4l", 0, 0.5, 0.2378], ["Zn", "8n", 0, 0.1703, 0.2463]], "relaxed_in": "r²SCAN", "before_relaxation": {"source": "a calculated one from the Alexandria database", "space_group": "Cmmm", "cell": {"a": 4.069, "b": 12.217, "c": 6.022}, "sites": [["Ni", "2a", 0, 0, 0], ["Ni", "4i", 0, 0.3314, 0], ["Ni", "4j", 0, 0.3343, 0.5], ["Ir", "2d", 0, 0, 0.5], ["Zn", "4l", 0, 0.5, 0.2384], ["Zn", "8n", 0, 0.1699, 0.2471]]}}, "notes_on_the_results": {"notes": ["The relaxed crystal is itself among the listed phases, one from Alexandria.", "No lower state came from starting with parallel spins."]}, "run_times": {"relaxation_and_ground_state": ["The learned potential PET-OMat, first guess at the structure, which DFT may not use (12 atoms): 12 s on 4 vCPUs (AMD EPYC).", "r²SCAN single point, 5 runs (12 atoms): from 14 s (216 k-points, light settings) to 29 s (216 k-points, spin-polarised, light settings) on 4 vCPUs (AMD EPYC), summing to 2.0 min.", "r²SCAN relaxation, 2 runs (12 atoms): 15 s (576 k-points, 5 steps) and 17 s (270 k-points, 8 steps) on 16 vCPUs (AMD EPYC).", "r²SCAN single point with band energies (12 atoms, 320 k-points, bands at 261 k-points): 18 s on 16 vCPUs (AMD EPYC).", "r²SCAN single point with density of states (12 atoms, 144 k-points, 1,152-point k-mesh for the density of states): 12 s on 16 vCPUs (AMD EPYC).", "r²SCAN+SOC single point with density of states (12 atoms, 144 k-points, 1,152-point k-mesh for the density of states): 39 s on 16 vCPUs (AMD EPYC).", "Together these used 36 vCPU-minutes."]}}